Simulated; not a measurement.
{"formula": "YScCu4", "space_group": "F-43m", "property": "orbital make-up of the electronic states", "method": {"name": "r²SCAN, with Löwdin's projections of the states", "program": "our DFT code", "known_error": "In our tests on 61 crystals, our DFT code and VASP agreed within 0.05 eV on a centre and 1 point on a share nine times in ten, but another choice of orbitals often changes a share by 10 to 60% of itself, and typically moves a centre by 0.1 eV, or by 0.3 for an early metal's d and 0.7 for a metal's p."}, "notes": ["Our DFT code projects the states on free atoms' orbitals, made orthogonal by Löwdin's method, and our own script averages over energy, so counts and shares are approximate.", "A shell's centre is the mean energy of the middle 80% of its filled states, over all its element's atoms, and its marks are the means around their 10% and 90% points. Its count includes its share of the bonds, so a formally empty shell has one too.", "Energies are from the Fermi level, and states are counted down to −12 eV, or −17 for Y 4d and Sc 3d. A shell may have gaps between its marks, so its centre is a mean and needn't be a level. Weight in a distant band can pull a mark far out, and the centre too.", "Densities of states are of both spins, and are converged to about 5%, except beside narrow peaks and in dips. Those at the Fermi level are averaged over about 0.1 eV, so beside a steep edge they take in its tail.", "The rest of the states lies in shells that aren't named, such as most elements' outer s, or in no orbital, as between the atoms. Most metals' empty p shells aren't projected on, so their neighbours' counts and shares take in part of that weight.", "The d shells of Y and Sc are wide enough to take in part of the neighbours' states, so their weight in the filled states and at the Fermi level can be too high."], "structure": {"cell": {"a": 7.239}, "sites": [["Y", "4a", 0, 0, 0], ["Sc", "4c", 0.25, 0.25, 0.25], ["Cu", "16e", 0.6241, 0.6241, 0.6241]], "relaxed_in": "r²SCAN", "starting_structure": "a calculated one from the Alexandria database"}, "values": {"filled_shells": {"Y 4d": {"electrons_per_atom": 2.5, "centre_eV": -2.32, "lower_mark_eV": -5.0, "upper_mark_eV": -0.2}, "Sc 3d": {"electrons_per_atom": 1.8, "centre_eV": -1.86, "lower_mark_eV": -4.6, "upper_mark_eV": -0.1}, "Cu 3d": {"electrons_per_atom": 9.7, "centre_eV": -3.21, "lower_mark_eV": -4.2, "upper_mark_eV": -2.2}}, "states_at_the_fermi_level_per_eV_per_atom": 0.83, "mean_states_per_eV_per_atom_in_ranges_from_the_fermi_level": {"−1.5 to 0 eV": 0.53, "−0.3 to 0 eV": 0.76, "0 to 0.3 eV": 0.78, "0 to 1.5 eV": 0.89}, "shares_at_the_fermi_level_percent": {"Sc 3d": 29, "Y 4d": 25, "Cu 3d": 15, "the rest": 32}, "states_at_the_fermi_level_per_eV_per_atom_of_its_element": {"Y 4d": 1.24, "Sc 3d": 1.45, "Cu 3d": 0.18}}, "ground_state": {"method": "r²SCAN", "program": "our DFT code", "energy_above_hull_meV_per_atom": 77, "magnetic_order": "none"}, "notes_on_the_results": {"notes": ["Within 1.5 eV of the Fermi level the density of states, per eV and atom and averaged over about 0.1 eV, is highest (2.28) at +0.80 eV. It stays above half of that from +0.68 to +0.97 eV. Within 1.5 eV of the Fermi level it is lowest (0.28) at −1.25 eV."]}, "run_times": {"this_property": ["Our DFT code, r²SCAN single point with density of states (6 atoms, 9×9×9 k-mesh, 16×16×16 k-mesh for the density of states): 19 s on 4 vCPUs (AMD EPYC)."]}}